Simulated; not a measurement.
{"formula": "Ca5Po4Se", "space_group": "Immm", "property": "refractive index and optical absorption", "method": {"name": "r²SCAN+rVV10 by independent particles, moved to HSE06's gap, without excitons, local fields, phonons or spin–orbit coupling", "program": "dft", "known_error": "In our tests on 54 crystals with direct gaps over 1.2 eV, it missed the refractive index measured below the gap by 3% on average, while Abbe numbers were about a quarter too high, and absorption near the edge was often only half the measured."}, "notes": ["If p, d or f levels of Po form a band edge, spin–orbit coupling mixes them, which can brighten a weak or forbidden transition, though not one that parity forbids, and can shrink the spread between polarisations.", "The onsets share the error of HSE06's gap. We have no test against measurement on compounds of Po or At, and in our tests on 56 of Tl, Pb or Bi, HSE06 without spin–orbit coupling missed the measured gap by 0.5 eV on average, and was usually too wide.", "Coordinates of k are in the reciprocal axes of the conventional cell.", "The remaining notes are on the crystal's structure and ground state.", "Nearly all the compounds of Po from which the hull is built are copies of like elements' compounds, so a missing competing phase is likelier than usual.", "Without spin–orbit coupling, the gap in r²SCAN+rVV10 of a compound of Pb, Bi or Po can be far wider than the real one, as it is in PbTe and Bi₂Te₃.", "With spin–orbit coupling a gap in r²SCAN+rVV10 is usually too narrow, so it needn't be nearer the real one than the gap without."], "caution": "Some of these results are doubtful; see the notes after them.", "values": {"refractive_index_at_long_wavelengths": 2.54, "electronic_permittivity": 6.45, "refractive_index_at_589_nm": 2.77, "refractive_index_at_589_nm_by_polarisation": {"along a": 2.77, "along b": 2.76, "along c": 2.77}, "birefringence_at_long_wavelengths": 0.007, "birefringence_at_589_nm": 0.01, "abbe_number": null, "onset_of_direct_absorption_at_1_per_μm_eV": 3.05, "onset_above_band_gap_eV": 1.04, "onset_of_direct_absorption_at_10_per_μm_eV": 3.27, "direct_absorption_at_589_nm_per_μm": 0, "efficiency_of_an_ideal_solar_cell_0.5_μm_thick_by_direct_absorption_percent": 3.7}, "structure": {"cell": {"a": 4.496, "b": 6.406, "c": 22.634}, "sites": [["Ca", "2a", 0, 0, 0], ["Ca", "4i", 0, 0, 0.2027], ["Ca", "4i", 0, 0, 0.4105], ["Po", "4j", 0.5, 0, 0.0997], ["Po", "4j", 0.5, 0, 0.3049], ["Se", "2d", 0.5, 0, 0.5]], "relaxed_in": "r²SCAN+rVV10", "starting_structure": "a guess, made by putting other elements into another crystal's structure, with its cell estimated from like compounds, by learned potentials and a fit to DFT's volumes"}, "ground_state": {"method": "r²SCAN+rVV10", "program": "dft", "energy_above_hull_meV_per_atom": 28, "magnetic_order": "none"}, "notes_on_the_results": {"notes": ["Every transition is moved up by 0.35 eV, which makes the least direct gap 2.26 eV, as in HSE06. The band gap in HSE06 is 2.01 eV, and without phonons nothing is absorbed between the two.", "The transition across r²SCAN+rVV10's least direct gap, at the zone-boundary point k = (0, 0, 1), is forbidden or nearly so: its Kane energy 2|p|²/m is under 0.01 eV. The first transition at that point whose mean Kane energy is 1 eV or more lies 0.83 eV higher.", "Direct absorption that is under 1 per μm, but can still matter in a thick piece, begins at the least direct gap of 2.26 eV.", "Some polarisation reaches 1 per μm at 2.94 eV, and at 3.13 eV all of them do, a spread of 0.19 eV. By axis, it is first reached at 2.94 eV along a, 3.08 eV along b and 3.13 eV along c.", "Up to 9 eV, the mean ε₂, smoothed by 0.1 eV, has a peak of 10 at 5.3 eV.", "The mean index rises by 0.2157 from 656 to 486 nm, for an Abbe number of 8.2, which doesn't count, since the crystal absorbs at or near those wavelengths.", "Sunlight (AM1.5G) offers 14.4 mA/cm² above the band gap of 2.01 eV, of which a film 500 nm thick on a mirror, with no reflection at its front, absorbs 2.4 by direct transitions. With only the radiative loss of a perfect absorber with that gap, a film's efficiency would be 3.7%.", "Spin–orbit coupling, which is left out, narrows the least direct gap by 0.68 eV, and may move the onsets by as much. The absorption at 589 nm could then be much stronger. A solar cell's efficiency could be far from this one."]}, "run_times": {"this_property": ["HSE06 single point with band energies (10 atoms, 25 k-points, bands at 2 k-points): 28 s on 16 vCPUs (Intel Xeon).", "r²SCAN+rVV10 single point with independent-particle optics, 2 runs (10 atoms, 64 k-points): 57 s (1 k-point for the optics, 45 empty bands) and 8.3 min (82 empty bands, k·p interpolation between the k-points) on 4 vCPUs (Intel Xeon).", "Together these used 45 vCPU-minutes."]}}